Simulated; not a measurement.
{"formula": "LaMg2Ga2", "space_group": "I4/mmm", "property": "Bader charges", "method": {"name": "r²SCAN, with Bader's analysis of the density", "program": "our DFT code", "known_error": "In our tests on over 100 crystals, our DFT code's and VASP's mean charges of an element differed by 0.01 e in the median, and by about 0.3 e at most, in perchlorates, where our DFT code's match a calculation with all the electrons."}, "notes": ["A Bader charge is not an oxidation state: in a salt it's usually smaller, and in an alloy it also counts how the atoms share the space.", "Our own script averages the atoms' charges, and gives any maximum of the density on a bond between two like atoms of a non-metal or metalloid to those atoms.", "Electrons between the atoms, as in an electride, count as an atom's unless the density has a maximum there."], "structure": {"cell": {"a": 4.431, "c": 11.662}, "sites": [["La", "2a", 0, 0, 0], ["Mg", "4d", 0, 0.5, 0.25], ["Ga", "4e", 0, 0, 0.394]], "relaxed_in": "r²SCAN", "starting_structure": "a calculated one from the Open Quantum Materials Database"}, "values": {"mean_charges_e": {"La": 1.41, "Mg": 1.4, "Ga": -2.11}, "mean_basin_volumes_Å3": {"La": 25.4, "Mg": 7.9, "Ga": 36.6}}, "ground_state": {"method": "r²SCAN", "program": "our DFT code", "energy_above_hull_meV_per_atom": 0, "magnetic_order": "none"}, "run_times": {"this_property": ["Our DFT code, r²SCAN single point with Bader charges (5 atoms, 864 k-points): 15 s on 4 vCPUs (AMD EPYC)."]}}